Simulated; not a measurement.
{"formula": "CeGd3S4", "space_group": "C2/m", "property": "band gap", "method": {"name": "HSE06, without phonons or spin–orbit coupling", "program": "dft", "known_error": "In our tests HSE06 left no gap in two magnets that are measured to have one of about 1 eV or more."}, "notes": ["The calculation keeps the crystal's symmetry, so it could miss a gap that needs orbitals or charges to order, or atoms to pair.", "The remaining notes are on the crystal's structure and ground state.", "r²SCAN leaves the 4f electron of trivalent Ce at the Fermi level, which can make an insulator a metal. A partly filled 4f shell has several states in r²SCAN, and a calculation can end in one that is up to 0.1 eV per atom above the lowest.", "r²SCAN can give a metal moments that are too large, or that the real one lacks, and can choose the wrong order."], "caution": "The crystal's structure or ground state is in some doubt; see the notes after the results.", "structure": {"cell": {"a": 13.279, "b": 3.98, "c": 6.901, "beta": 100.03}, "sites": [["Ce", "2a", 0, 0, 0], ["Gd", "2d", 0, 0.5, 0.5], ["Gd", "4i", 0.2515, 0, 0.7501], ["S", "4i", 0.1264, 0, 0.3821], ["S", "4i", 0.3703, 0, 0.13]], "relaxed_in": "r²SCAN", "starting_structure": "a guess, made by putting other elements into another crystal's structure, and relaxing or resizing it with learned potentials"}, "values": {"band_gap_eV": 0.0}, "ground_state": {"method": "r²SCAN", "program": "dft", "energy_above_hull_meV_per_atom": 2, "band_gap_eV": 0.0, "magnetic_order": "ferrimagnetic", "kind_of_order_is_decided_in_this_method": false}, "notes_on_the_results": {"notes": ["Neither spin has a gap at the Fermi level in HSE06.", "The remaining notes are on the crystal's structure and ground state.", "The magnetic order is undecided, since the lowest states are too close to rank with confidence."]}, "run_times": {"this_property": ["HSE06 single point with band energies, 2 runs (8 atoms, 84 k-points, bands at 13 k-points, spin-polarised): 42 to 59 min each on 16 vCPUs (Intel Xeon).", "PBEsol+U single point, 2 runs (8 atoms, 16 k-points, spin-polarised): 34 s to 4.5 min each on 4 vCPUs (Intel Xeon).", "PBEsol+U search for the lowest filling of the orbitals (8 atoms, 16 k-points, spin-polarised, light settings): 49 s on 4 vCPUs (Intel Xeon).", "Together these used 27 vCPU-hours."]}}